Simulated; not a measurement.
{"formula": "Zn2SnSiN4", "space_group": "Pmn2_1", "property": "self-trapping of a carrier as a small polaron", "of": {"carrier": "hole"}, "method": {"name": "r²SCAN supercell at one k-point, searched from several distortions in PBEsol, with the carrier's self-interaction avoided by taking its energy from an orbital of the distorted, neutral cell and its forces from a run with a twentieth of it", "program": "VASP 6.6.1, with our DFT code for the permittivities", "known_error": "In 34 cases in oxides and halides, of which only three were free holes, it agreed with measurement on whether a carrier traps itself."}, "notes": ["A starting distortion around a single atom was calculated for N and Zn, and for no other element. The valence-band top is mixed with Zn's 3d levels, which r²SCAN puts too high. That favours a free hole, so a hole that would trap itself may have been missed.", "Only a few of the crystal's bonds and sites were distorted, so a trap elsewhere isn't ruled out.", "The values leave out spin–orbit coupling.", "The remaining notes are on the crystal's structure and ground state.", "The gap in r²SCAN is typically 20 to 30% too narrow, by our tests."], "values": {"trapping_energy_eV": 0.0}, "structure": {"cell": {"a": 6.348, "b": 5.623, "c": 5.256}, "sites": [["Zn", "4b", 0.2486, 0.1654, 0], ["Sn", "2a", 0, 0.347, 0.5001], ["Si", "2a", 0, 0.6733, 0.0013], ["N", "2a", 0, 0.3771, 0.8934], ["N", "2a", 0, 0.6765, 0.3331], ["N", "4b", 0.2246, 0.8224, 0.8881]], "relaxed_in": "r²SCAN", "starting_structure": "a calculated one from the Alexandria database"}, "ground_state": {"method": "r²SCAN", "program": "our DFT code", "energy_above_hull_meV_per_atom": 21, "magnetic_order": "none"}, "notes_on_the_results": {"notes": ["The supercell has 64 atoms, and its images lie 10.0 Å apart. In that cell, at one mean-value k-point, away from Γ, VASP relaxed four starting distortions with PBEsol, in which none bound the hole, and then the likeliest of them with r²SCAN. In r²SCAN, at that k-point, the undistorted cell's highest filled orbital is 72% on N and 26% on Zn, counting only what lies within spheres about the atoms.", "No self-trapped hole was found. From the likeliest starting structure it spread too far to count as localised in both functionals, even when the forces that it exerts on the atoms were artificially increased. So the trapping energy is given as 0. A large polaron, wider than the cell, isn't ruled out."]}, "run_times": {"this_property": ["Our DFT code, r²SCAN single point (16 atoms, 48 k-points): 18 s on 4 vCPUs (Intel Xeon Platinum 8124M).", "Our DFT code, r²SCAN DFPT Γ-point phonons, permittivity and Born charges with their ground state (16 atoms, 96 k-points, further k-points of its own for the field's response): 69 s on 16 vCPUs (AMD EPYC).", "pydefect, finite-size charge corrections: 2 s on 4 vCPUs (AMD EPYC)."]}}